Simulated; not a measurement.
{"material": "amorphous La₀.₉Hf₀.₁O₀.₉₄N₀.₄ on Ge", "family": "amorphous insulators on silicon, germanium and other cubic channels", "design": {"channel": "Ge", "host": "La", "guest": "Hf", "share": 0.1, "nitrogen": 0.3}, "what": "one periodic stack of amorphous La₀.₉Hf₀.₁O₀.₉₄N₀.₄ and Ge(001), with two interfaces", "formula": "Hf5La44Ge88N24O56", "method": "A stack is periodic, with two abrupt interfaces on Ge(001), and has no native oxide, interlayer, hydrogen or fixed charge. The insulator has just enough extra anions to take the electrons of the faces' cut bonds. The insulator was melted and quenched between the faces by the learned potential PET-MAD, with every mass set to 25 u, under restraints that keep the channel whole, its back bonds free of anions, the anions apart and the film unpolarised. Then r²SCAN relaxed it for up to about eight steps at one k-point, with the channel's inner planes held, and lined up the two sides by the potentials at their atoms. The insulator's edges are medians over 6 cells of the glass alone, which PET-MAD quenched and r²SCAN relaxed. They are from PBE0 with 1/ε∞ of exact exchange, in one snapshot of PET-MAD's zero-point and 300 K vibrations. The channel's edges are HSE06's at r²SCAN's lattice, with the valence edge raised as spin–orbit coupling raises r²SCAN's. The code is our DFT code, but for the channel's lattice and spin–orbit shift and the glass's ε∞, which are VASP's.", "check_against_measurements": {"summary": "This method failed its check, against internal photoemission from one group on 12 channels and photoemission from seven groups on silicon. Between channels, a change in the insulator's conduction edge over the channel's valence edge was 0.68 eV off (root mean square), where 0.5 was allowed and predicting no change gives 0.70. A change of insulator was 0.69 eV off for electrons, against 0.64, and 0.87 for holes, against 0.92. Without silica, both were about twice as far off as predicting no change. Against internal photoemission, the conduction edges of insulators other than silica lay 0.5 eV too low on silicon, on average, and 0.5 eV too high on germanium. Barriers for holes were 0.7 eV too high on average, and Al₂O₃'s and HfO₂'s on silicon 0.9 to 2.3 eV too high. Nine of the alloy channels weren't compared, SiGe among them. The channel's gap, which the barrier for electrons subtracts, is unchecked, as are the density, the permittivity and the bonds.", "properties": {}}, "caveats": ["The potential feels no long-range field, and it sets where the ions near the interface end up, and so the interface's dipole. Melting eight pairs again in r²SCAN moved their mean barriers by up to 0.7 eV, and the standard errors leave that out.", "A stack has a gap if r²SCAN gives it over 0.3 eV at its one k-point. The others are averaged in, and the mean is unsound if they are the majority.", "By our own rule, a cell is partly crystallised if its cations' strongest Bragg peak is over half a perfect crystal's. Glassy ones have 0.15 to 0.4 of it, and some lie between.", "The hybrid's gaps of these glasses can miss those of real films by about 2 eV either way. Silica's is 9.9 eV against a measured 8.9 (Afanas'ev and Stesmans, 2000)."], "against_photoemission": "This very pair wasn't compared. In the check's Hf₂La₂O₇ on Ge, the insulator's conduction edge over the channel's valence edge is 0.71 eV above one group's measured value, and the barrier for holes is 0.65 eV below what follows from that group's gap of the insulator. Nitrogen moves the valence edge, and this design may miss by another amount.", "this_stack": {"electron_barrier_ev": 0.932, "hole_barrier_ev": 1.532, "r2scan_gap_at_one_k_point_ev": 0.459}, "mean_of_all_stacks": {"electron_barrier_ev": null, "hole_barrier_ev": null, "percent_with_a_gap": 40.0}, "partly_crystallised": false, "strongest_bragg_peak_of_the_cations": 0.323, "mean_atom_of_the_channel_faces": {"bonds_to_insulator_anions": 1.562, "bonds_to_insulator_cations": 0.0, "bonds_along_the_face": 0.375, "share_with_under_four_bonds": 0.062}, "largest_force_left_ev_angstrom": 0.34, "quench_ps": 14.1, "structure_from_learned_potential": {"lattice_angstrom": [[11.361, 0.0, 0.0], [0.0, 11.361, 0.0], [0.0, 0.0, 34.487]], "sites_fractional": [["Ge", 0.0318, 0.0144, 0.4104], ["Ge", 0.2369, 0.2367, 0.412], ["Ge", 0.063, 0.5363, 0.42], ["Ge", 0.2633, 0.7571, 0.408], ["Ge", 0.453, 0.9647, 0.4156], ["Ge", 0.7967, 0.294, 0.4253], ["Ge", 0.5461, 0.5365, 0.4188], ["Ge", 0.7099, 0.7146, 0.4171], ["Ge", 0.1287, 0.3818, 0.3722], ["Ge", 0.3773, 0.1217, 0.3717], ["Ge", 0.1354, 0.8772, 0.3673], ["Ge", 0.3921, 0.6229, 0.3724], ["Ge", 0.642, 0.3751, 0.3779], ["Ge", 0.8696, 0.1334, 0.3777], ["Ge", 0.6181, 0.8717, 0.3753], ["Ge", 0.8829, 0.6247, 0.3796], ["Ge", 0.9976, 0.2508, 0.3321], ["Ge", 0.2541, 0.0053, 0.3278], ["Ge", 0.9976, 0.75, 0.3317], ["Ge", 0.2577, 0.5026, 0.3307], ["Ge", 0.5073, 0.256, 0.3329], ["Ge", 0.7504, 0.0006, 0.3335], ["Ge", 0.5035, 0.7517, 0.3295], ["Ge", 0.7568, 0.5018, 0.333], ["Ge", 0.125, 0.125, 0.2882], ["Ge", 0.375, 0.375, 0.2882], ["Ge", 0.125, 0.625, 0.2882], ["Ge", 0.375, 0.875, 0.2882], ["Ge", 0.625, 0.125, 0.2882], ["Ge", 0.875, 0.375, 0.2882], ["Ge", 0.625, 0.625, 0.2882], ["Ge", 0.875, 0.875, 0.2882], ["Ge", 0.0, 0.0, 0.2471], ["Ge", 0.25, 0.25, 0.2471], ["Ge", 0.0, 0.5, 0.2471], ["Ge", 0.25, 0.75, 0.2471], ["Ge", 0.5, 0.0, 0.2471], ["Ge", 0.75, 0.25, 0.2471], ["Ge", 0.5, 0.5, 0.2471], ["Ge", 0.75, 0.75, 0.2471], ["Ge", 0.125, 0.375, 0.2059], ["Ge", 0.375, 0.125, 0.2059], ["Ge", 0.125, 0.875, 0.2059], ["Ge", 0.375, 0.625, 0.2059], ["Ge", 0.625, 0.375, 0.2059], ["Ge", 0.875, 0.125, 0.2059], ["Ge", 0.625, 0.875, 0.2059], ["Ge", 0.875, 0.625, 0.2059], ["Ge", 0.0, 0.25, 0.1647], ["Ge", 0.25, 0.0, 0.1647], ["Ge", 0.0, 0.75, 0.1647], ["Ge", 0.25, 0.5, 0.1647], ["Ge", 0.5, 0.25, 0.1647], ["Ge", 0.75, 0.0, 0.1647], ["Ge", 0.5, 0.75, 0.1647], ["Ge", 0.75, 0.5, 0.1647], ["Ge", 0.125, 0.125, 0.1235], ["Ge", 0.375, 0.375, 0.1235], ["Ge", 0.125, 0.625, 0.1235], ["Ge", 0.375, 0.875, 0.1235], ["Ge", 0.625, 0.125, 0.1235], ["Ge", 0.875, 0.375, 0.1235], ["Ge", 0.625, 0.625, 0.1235], ["Ge", 0.875, 0.875, 0.1235], ["Ge", 0.9995, 0.9995, 0.0795], ["Ge", 0.2499, 0.2534, 0.0797], ["Ge", 0.0007, 0.5027, 0.0819], ["Ge", 0.2455, 0.754, 0.0822], ["Ge", 0.4961, 0.0064, 0.0824], ["Ge", 0.7518, 0.2473, 0.0839], ["Ge", 0.5015, 0.4982, 0.0816], ["Ge", 0.7509, 0.7511, 0.0802], ["Ge", 0.1287, 0.386, 0.0385], ["Ge", 0.3809, 0.1335, 0.0374], ["Ge", 0.1231, 0.8728, 0.0372], ["Ge", 0.3719, 0.6271, 0.0427], ["Ge", 0.6328, 0.3709, 0.0418], ["Ge", 0.8715, 0.1292, 0.0388], ["Ge", 0.628, 0.8893, 0.0418], ["Ge", 0.8767, 0.6227, 0.0383], ["Ge", 0.9725, 0.288, 0.0009], ["Ge", 0.266, 0.9928, 0.9976], ["Ge", 0.0159, 0.7239, 0.9943], ["Ge", 0.2348, 0.5344, 0.9963], ["Ge", 0.5522, 0.2157, 0.9984], ["Ge", 0.7101, 0.0409, 0.9968], ["Ge", 0.4845, 0.7729, 0.0063], ["Ge", 0.802, 0.4478, 0.0036], ["N", 0.7663, 0.93, 0.741], ["O", 0.986, 0.4513, 0.8568], ["O", 0.4281, 0.3899, 0.746], ["La", 0.1798, 0.3299, 0.6184], ["La", 0.4649, 0.3906, 0.6766], ["La", 0.4958, 0.9227, 0.923], ["La", 0.099, 0.1756, 0.7155], ["O", 0.1821, 0.1055, 0.5232], ["N", 0.3142, 0.0999, 0.687], ["O", 0.0133, 0.8844, 0.5377], ["La", 0.128, 0.4653, 0.9098], ["Hf", 0.844, 0.3659, 0.8353], ["O", 0.3792, 0.3214, 0.6145], ["Hf", 0.8297, 0.8598, 0.7928], ["N", 0.5031, 0.4885, 0.4676], ["O", 0.2532, 0.7153, 0.8011], ["O", 0.0892, 0.7592, 0.6306], ["La", 0.0768, 0.2641, 0.493], ["La", 0.5156, 0.2886, 0.872], ["N", 0.9286, 0.2606, 0.7969], ["O", 0.5244, 0.5581, 0.635], ["O", 0.098, 0.5168, 0.6061], ["N", 0.1965, 0.1526, 0.7787], ["N", 0.6773, 0.3381, 0.7242], ["N", 0.5643, 0.7088, 0.5441], ["La", 0.2266, 0.6615, 0.5789], ["O", 0.9141, 0.1514, 0.5124], ["O", 0.3541, 0.8058, 0.8941], ["O", 0.6537, 0.7944, 0.7982], ["O", 0.5316, 0.5209, 0.889], ["O", 0.8964, 0.1266, 0.7054], ["O", 0.2689, 0.4397, 0.8621], ["La", 0.5634, 0.8269, 0.6027], ["O", 0.7075, 0.2157, 0.4622], ["Hf", 0.585, 0.414, 0.778], ["La", 0.3532, 0.1184, 0.5645], ["N", 0.2228, 0.0297, 0.9493], ["O", 0.839, 0.4784, 0.6341], ["La", 0.5379, 0.1016, 0.6591], ["La", 0.1442, 0.3361, 0.8152], ["N", 0.0196, 0.988, 0.893], ["N", 0.1632, 0.6584, 0.4355], ["La", 0.7196, 0.6053, 0.6673], ["La", 0.2309, 0.8909, 0.761], ["O", 0.8563, 0.7344, 0.8398], ["La", 0.3572, 0.6291, 0.8569], ["N", 0.5569, 0.2594, 0.8062], ["O", 0.1869, 0.7064, 0.516], ["O", 0.1926, 0.1021, 0.6122], ["La", 0.2888, 0.538, 0.4826], ["La", 0.5343, 0.511, 0.9523], ["Hf", 0.0957, 0.125, 0.9207], ["O", 0.4946, 0.2494, 0.5338], ["N", 0.343, 0.2031, 0.6908], ["O", 0.2847, 0.3033, 0.4573], ["O", 0.5384, 0.6414, 0.709], ["La", 0.0503, 0.6601, 0.8205], ["N", 0.9944, 0.2533, 0.9494], ["N", 0.3524, 0.8572, 0.4412], ["O", 0.5244, 0.037, 0.5965], ["La", 0.9074, 0.4441, 0.5717], ["La", 0.7763, 0.2411, 0.9358], ["O", 0.0965, 0.9584, 0.7058], ["O", 0.312, 0.4763, 0.9549], ["La", 0.8357, 0.8862, 0.9032], ["N", 0.7325, 0.0235, 0.9454], ["O", 0.0808, 0.3084, 0.5587], ["O", 0.1498, 0.6529, 0.8804], ["La", 0.919, 0.4498, 0.7446], ["O", 0.1255, 0.212, 0.8722], ["La", 0.2167, 0.9107, 0.6534], ["La", 0.1959, 0.9258, 0.4953], ["La", 0.6694, 0.6422, 0.8408], ["La", 0.6853, 0.1905, 0.5626], ["O", 0.5445, 0.7193, 0.9623], ["O", 0.4484, 0.9748, 0.774], ["O", 0.3238, 0.5087, 0.548], ["N", 0.2935, 0.5308, 0.6803], ["O", 0.9256, 0.9727, 0.6222], ["O", 0.6313, 0.2568, 0.6256], ["La", 0.0187, 0.0659, 0.8271], ["La", 0.8976, 0.9238, 0.6868], ["O", 0.36, 0.7682, 0.6228], ["La", 0.0701, 0.5685, 0.6705], ["O", 0.6315, 0.8464, 0.8797], ["O", 0.5057, 0.0881, 0.8791], ["O", 0.1328, 0.1267, 0.4337], ["N", 0.8856, 0.633, 0.5384], ["La", 0.8041, 0.0298, 0.4761], ["N", 0.1292, 0.6301, 0.9709], ["N", 0.6282, 0.2393, 0.7109], ["O", 0.751, 0.7674, 0.631], ["O", 0.4963, 0.5519, 0.8044], ["O", 0.6843, 0.9974, 0.5269], ["O", 0.8669, 0.2329, 0.5956], ["O", 0.0645, 0.4758, 0.4694], ["O", 0.7003, 0.4146, 0.5498], ["La", 0.8259, 0.2811, 0.6584], ["O", 0.5135, 0.0435, 0.4563], ["O", 0.9953, 0.9371, 0.4544], ["O", 0.363, 0.9345, 0.5347], ["N", 0.0277, 0.3571, 0.6861], ["O", 0.961, 0.7958, 0.9519], ["O", 0.7438, 0.772, 0.4657], ["O", 0.7317, 0.2947, 0.8751], ["La", 0.9883, 0.7181, 0.49], ["La", 0.3059, 0.5653, 0.7533], ["La", 0.5623, 0.8377, 0.7343], ["La", 0.5014, 0.4452, 0.5748], ["La", 0.4013, 0.178, 0.7634], ["La", 0.7713, 0.1392, 0.7596], ["O", 0.0173, 0.8679, 0.792], ["La", 0.5285, 0.8736, 0.5021], ["La", 0.5883, 0.9838, 0.8293], ["O", 0.7436, 0.4553, 0.9552], ["O", 0.555, 0.2802, 0.9493], ["La", 0.9166, 0.787, 0.5894], ["O", 0.3789, 0.8767, 0.9849], ["O", 0.5587, 0.904, 0.6706], ["N", 0.8063, 0.0064, 0.8229], ["O", 0.8927, 0.6191, 0.7071], ["Hf", 0.3988, 0.6701, 0.6713], ["La", 0.507, 0.2649, 0.4673], ["N", 0.7517, 0.4762, 0.8009], ["La", 0.6865, 0.5926, 0.5091], ["La", 0.0112, 0.0894, 0.5726], ["N", 0.3149, 0.7824, 0.7111], ["N", 0.1044, 0.5062, 0.7735], ["La", 0.1668, 0.822, 0.9216]]}, "structure_after_r2scan": {"lattice_angstrom": [[11.361, 0.0, 0.0], [0.0, 11.361, 0.0], [0.0, 0.0, 34.487]], "sites_fractional": [["Ge", 0.03, 0.0081, 0.4052], ["Ge", 0.2392, 0.2307, 0.4066], ["Ge", 0.0669, 0.5321, 0.4166], ["Ge", 0.2648, 0.7512, 0.4044], ["Ge", 0.4586, 0.9599, 0.4134], ["Ge", 0.7971, 0.2956, 0.4215], ["Ge", 0.5447, 0.5327, 0.4152], ["Ge", 0.7046, 0.7036, 0.4134], ["Ge", 0.13, 0.379, 0.3694], ["Ge", 0.3825, 0.1163, 0.3696], ["Ge", 0.1365, 0.8718, 0.3644], ["Ge", 0.3918, 0.619, 0.3697], ["Ge", 0.6406, 0.3744, 0.3748], ["Ge", 0.8705, 0.1302, 0.3748], ["Ge", 0.6193, 0.867, 0.3734], ["Ge", 0.8835, 0.6209, 0.3787], ["Ge", 0.9971, 0.2496, 0.3305], ["Ge", 0.2538, 0.0042, 0.3265], ["Ge", 0.9953, 0.747, 0.3304], ["Ge", 0.2572, 0.5016, 0.3289], ["Ge", 0.5077, 0.2556, 0.3312], ["Ge", 0.7494, 0.9989, 0.3319], ["Ge", 0.5024, 0.7504, 0.328], ["Ge", 0.757, 0.5017, 0.3314], ["Ge", 0.125, 0.125, 0.2882], ["Ge", 0.375, 0.375, 0.2882], ["Ge", 0.125, 0.625, 0.2882], ["Ge", 0.375, 0.875, 0.2882], ["Ge", 0.625, 0.125, 0.2882], ["Ge", 0.875, 0.375, 0.2882], ["Ge", 0.625, 0.625, 0.2882], ["Ge", 0.875, 0.875, 0.2882], ["Ge", 0.0, 0.0, 0.2471], ["Ge", 0.25, 0.25, 0.2471], ["Ge", 0.0, 0.5, 0.2471], ["Ge", 0.25, 0.75, 0.2471], ["Ge", 0.5, 0.0, 0.2471], ["Ge", 0.75, 0.25, 0.2471], ["Ge", 0.5, 0.5, 0.2471], ["Ge", 0.75, 0.75, 0.2471], ["Ge", 0.125, 0.375, 0.2059], ["Ge", 0.375, 0.125, 0.2059], ["Ge", 0.125, 0.875, 0.2059], ["Ge", 0.375, 0.625, 0.2059], ["Ge", 0.625, 0.375, 0.2059], ["Ge", 0.875, 0.125, 0.2059], ["Ge", 0.625, 0.875, 0.2059], ["Ge", 0.875, 0.625, 0.2059], ["Ge", 0.0, 0.25, 0.1647], ["Ge", 0.25, 0.0, 0.1647], ["Ge", 0.0, 0.75, 0.1647], ["Ge", 0.25, 0.5, 0.1647], ["Ge", 0.5, 0.25, 0.1647], ["Ge", 0.75, 0.0, 0.1647], ["Ge", 0.5, 0.75, 0.1647], ["Ge", 0.75, 0.5, 0.1647], ["Ge", 0.125, 0.125, 0.1235], ["Ge", 0.375, 0.375, 0.1235], ["Ge", 0.125, 0.625, 0.1235], ["Ge", 0.375, 0.875, 0.1235], ["Ge", 0.625, 0.125, 0.1235], ["Ge", 0.875, 0.375, 0.1235], ["Ge", 0.625, 0.625, 0.1235], ["Ge", 0.875, 0.875, 0.1235], ["Ge", 0.9972, 0.9998, 0.0801], ["Ge", 0.2471, 0.2543, 0.08], ["Ge", 0.9996, 0.5018, 0.0822], ["Ge", 0.2433, 0.754, 0.0822], ["Ge", 0.4936, 0.0065, 0.0828], ["Ge", 0.7506, 0.2474, 0.0842], ["Ge", 0.4979, 0.5002, 0.0822], ["Ge", 0.7478, 0.7523, 0.0811], ["Ge", 0.1225, 0.3825, 0.0379], ["Ge", 0.372, 0.1292, 0.0378], ["Ge", 0.115, 0.8692, 0.0378], ["Ge", 0.3649, 0.6222, 0.0423], ["Ge", 0.6255, 0.3699, 0.0434], ["Ge", 0.8661, 0.1262, 0.039], ["Ge", 0.6211, 0.8858, 0.0421], ["Ge", 0.8671, 0.6179, 0.0401], ["Ge", 0.9612, 0.2867, 0.0012], ["Ge", 0.2545, 0.9892, 0.998], ["Ge", 0.004, 0.7169, 0.9971], ["Ge", 0.2242, 0.5315, 0.9956], ["Ge", 0.5423, 0.2157, 0.0011], ["Ge", 0.6995, 0.0404, 0.9986], ["Ge", 0.4755, 0.7707, 0.0071], ["Ge", 0.7898, 0.4455, 0.0042], ["N", 0.7501, 0.9277, 0.7394], ["O", 0.9543, 0.4436, 0.8585], ["O", 0.391, 0.3952, 0.7491], ["La", 0.1685, 0.3017, 0.6132], ["La", 0.4328, 0.4089, 0.68], ["La", 0.4717, 0.9159, 0.9242], ["La", 0.0594, 0.1678, 0.7154], ["O", 0.1769, 0.0832, 0.5144], ["N", 0.276, 0.0959, 0.6774], ["O", 0.0, 0.8674, 0.5328], ["La", 0.1006, 0.4557, 0.9125], ["Hf", 0.8115, 0.3619, 0.8371], ["O", 0.3782, 0.2952, 0.6208], ["Hf", 0.8034, 0.8591, 0.7919], ["N", 0.4997, 0.489, 0.464], ["O", 0.2131, 0.7126, 0.8035], ["O", 0.0722, 0.7281, 0.6233], ["La", 0.0771, 0.2511, 0.4845], ["La", 0.4861, 0.2843, 0.8773], ["N", 0.894, 0.261, 0.797], ["O", 0.5333, 0.5141, 0.6326], ["O", 0.0997, 0.4915, 0.5993], ["N", 0.1641, 0.1372, 0.7778], ["N", 0.6326, 0.3377, 0.7256], ["N", 0.5858, 0.723, 0.5476], ["La", 0.2251, 0.6441, 0.5781], ["O", 0.9098, 0.1442, 0.5039], ["O", 0.3305, 0.796, 0.8961], ["O", 0.6261, 0.7993, 0.7968], ["O", 0.5066, 0.5178, 0.8905], ["O", 0.8503, 0.1407, 0.7006], ["O", 0.2338, 0.4344, 0.8614], ["La", 0.5468, 0.8345, 0.6053], ["O", 0.7056, 0.2188, 0.4579], ["Hf", 0.5484, 0.417, 0.7813], ["La", 0.3469, 0.0992, 0.5557], ["N", 0.2074, 0.0233, 0.9493], ["O", 0.8485, 0.4869, 0.6256], ["La", 0.5112, 0.1274, 0.6516], ["La", 0.1096, 0.3301, 0.816], ["N", 0.9925, 0.984, 0.896], ["N", 0.1652, 0.6536, 0.4333], ["La", 0.703, 0.6026, 0.6594], ["La", 0.1849, 0.8917, 0.7627], ["O", 0.8274, 0.7298, 0.8384], ["La", 0.3267, 0.6204, 0.8601], ["N", 0.5183, 0.2657, 0.8094], ["O", 0.1848, 0.6919, 0.515], ["O", 0.1853, 0.0832, 0.6017], ["La", 0.288, 0.5266, 0.4816], ["La", 0.5191, 0.5114, 0.9539], ["Hf", 0.0772, 0.1191, 0.922], ["O", 0.4905, 0.2356, 0.5289], ["N", 0.3051, 0.1807, 0.6944], ["O", 0.2853, 0.2945, 0.4522], ["O", 0.5225, 0.6686, 0.6958], ["La", 0.0181, 0.6539, 0.8252], ["N", 0.9811, 0.2543, 0.949], ["N", 0.3533, 0.8544, 0.4365], ["O", 0.5164, 0.0301, 0.5903], ["La", 0.9157, 0.4307, 0.5628], ["La", 0.7585, 0.2391, 0.9375], ["O", 0.0551, 0.9583, 0.7025], ["O", 0.2963, 0.4757, 0.9528], ["La", 0.8139, 0.8787, 0.9099], ["N", 0.7141, 0.0232, 0.9465], ["O", 0.0818, 0.2898, 0.5492], ["O", 0.12, 0.6472, 0.8836], ["La", 0.8736, 0.4534, 0.7495], ["O", 0.1015, 0.2047, 0.8731], ["La", 0.1534, 0.9142, 0.6436], ["La", 0.2001, 0.9003, 0.4892], ["La", 0.6379, 0.6503, 0.8422], ["La", 0.6892, 0.1792, 0.5544], ["O", 0.5338, 0.7195, 0.9623], ["O", 0.4444, 0.9935, 0.7731], ["O", 0.3336, 0.497, 0.5465], ["N", 0.2675, 0.5444, 0.682], ["O", 0.96, 0.952, 0.6192], ["O", 0.6372, 0.2459, 0.6167], ["La", 0.9866, 0.0595, 0.8296], ["La", 0.8441, 0.9352, 0.6797], ["O", 0.3373, 0.7786, 0.6243], ["La", 0.0416, 0.5424, 0.6626], ["O", 0.6089, 0.8406, 0.8803], ["O", 0.4776, 0.0834, 0.8815], ["O", 0.1313, 0.122, 0.426], ["N", 0.8816, 0.618, 0.5335], ["La", 0.7986, 0.0255, 0.4674], ["N", 0.1147, 0.6257, 0.9717], ["N", 0.5822, 0.2478, 0.7092], ["O", 0.7465, 0.7842, 0.6333], ["O", 0.4674, 0.5586, 0.8057], ["O", 0.6946, 0.9935, 0.5213], ["O", 0.8707, 0.2163, 0.5898], ["O", 0.0616, 0.467, 0.4649], ["O", 0.6997, 0.4011, 0.5452], ["La", 0.8215, 0.2853, 0.6487], ["O", 0.5224, 0.0373, 0.4535], ["O", 0.9904, 0.9312, 0.4486], ["O", 0.3618, 0.9168, 0.5289], ["N", 0.0341, 0.3225, 0.6686], ["O", 0.9401, 0.7851, 0.9551], ["O", 0.7294, 0.7561, 0.4628], ["O", 0.705, 0.287, 0.8768], ["La", 0.9832, 0.7077, 0.4862], ["La", 0.2615, 0.5694, 0.7555], ["La", 0.5411, 0.852, 0.7325], ["La", 0.5026, 0.4116, 0.5762], ["La", 0.3684, 0.1803, 0.7666], ["La", 0.7354, 0.1403, 0.7576], ["O", 0.9888, 0.8667, 0.794], ["La", 0.5418, 0.8645, 0.501], ["La", 0.5671, 0.9855, 0.8312], ["O", 0.73, 0.4554, 0.9559], ["O", 0.5371, 0.2784, 0.9518], ["La", 0.901, 0.7705, 0.5844], ["O", 0.3667, 0.8727, 0.9861], ["O", 0.5632, 0.9419, 0.6712], ["N", 0.7788, 0.0085, 0.8196], ["O", 0.8625, 0.5875, 0.7021], ["Hf", 0.3587, 0.6939, 0.6755], ["La", 0.5059, 0.261, 0.4633], ["N", 0.721, 0.4744, 0.8021], ["La", 0.6799, 0.5843, 0.5103], ["La", 0.0072, 0.072, 0.5618], ["N", 0.296, 0.7854, 0.7195], ["N", 0.0638, 0.5007, 0.7738], ["La", 0.1454, 0.8148, 0.9253]]}, "definitions": "The barrier for holes is the channel's valence edge less the insulator's, and that for electrons is the insulator's conduction edge less the channel's. By our own rule, the glass's valence edge passes over one filled level for every 20 anions, which in oxides usually puts it 0.2 to 0.7 eV under the highest, and with nitrogen can put it further. Its conduction edge passes over up to as many empty levels that are spread over fewer than ten atoms.", "notes_on_the_results": {"why_null": "Most of this design's stacks have no gap, so charge can cross their interfaces and pin the line-up. The mean barriers are left null, as are those of each stack with no gap."}, "run_times": ["r²SCAN and HSE06 on the channel's crystal in our DFT code (8 atoms): 44 s on 16 vCPUs (Intel Xeon).", "melt, quench and vibrations of the glass with PET-MAD, 6 runs (94 atoms): 1,644 to 1,760 s each on 4 vCPUs (AMD EPYC).", "r²SCAN relaxation of the glass in our DFT code, 6 runs (94 atoms): 402 to 1,306 s each on 16 vCPUs (AMD EPYC, Intel Xeon).", "levels of the glass in our DFT code, once with HSE06 and twice with dielectric-dependent PBE0, 6 runs (94 atoms): 404 to 981 s each on 16 vCPUs (AMD EPYC, Intel Xeon).", "melt and quench of the insulator on the channel with PET-MAD, 10 runs (217 atoms): 721 to 1,176 s each on 16 vCPUs (AMD EPYC, Intel Xeon).", "r²SCAN relaxation of the stack in our DFT code, 10 runs (217 atoms): 550 to 1,629 s each on 16 vCPUs (AMD EPYC, Intel Xeon)."]}